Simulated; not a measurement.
{"formula": "AgGaSe2", "space_group": "I-42d", "property": "relaxed structure and ground state", "method": {"name": "r²SCAN-L", "program": "VASP 6.6.1", "in_general": "The crystal is relaxed with density functional theory in VASP, a plane-wave PAW code, using r²SCAN-L, a meta-GGA functional that takes the density's Laplacian in place of the orbitals' kinetic energy, with spin. DFT starts from a learned potential's guess (PET-MAD or PET-OMat) where that lies near the starting structure, and from the starting structure too where the guess goes far. A few collinear magnetic orders are tried wherever a moment survives, and the relaxation keeps the starting symmetry unless such an order lowers it. All this is at 0 K, for perfectly ordered crystals, without zero-point energy, spin–orbit coupling, a Hubbard U or long-range dispersion forces. VASP gives the energies, forces and stresses, and our own optimiser moves the atoms and the cell, with the stress corrected for the finite cutoff. With moments it converges badly in VASP at these settings. In our tests on 16 small magnets a tenth of its runs failed, and only four crystals had a result after four or more hours on 16 CPUs. Four elements that it doesn't take here converged in it to energies that seem too low by over 0.1 eV per atom, and a compound could do the same.", "caveats": ["In our tests this functional took one or more elements, which it isn't run on, to energies that seem too low by over 0.1 eV per atom. A compound could do the same."]}, "values": {"volume_Å3_per_atom": 25.19, "density_g_per_cm3": 5.53, "formation_energy_eV_per_atom": -0.501, "band_gap_eV": 0.64, "least_direct_gap_eV": 0.64, "magnetic_order": "none"}, "structure": {"cell": {"a": 6.062, "c": 10.968}, "sites": [["Ag", "4a", 0, 0, 0], ["Ga", "4b", 0, 0, 0.5], ["Se", "8d", 0.2835, 0.25, 0.125]], "relaxed_in": "r²SCAN-L", "starting_structure": "a measured one from the Crystallography Open Database", "before_relaxation": {"space_group": "I-42d", "cell": {"a": 5.973, "c": 10.88}, "sites": [["Ag", "4a", 0, 0, 0], ["Ga", "4b", 0, 0, 0.5], ["Se", "8d", 0.27, 0.25, 0.125]]}}, "measured": ["Measured at an unlisted temperature: a = 5.973 Å and c = 10.880 Å (Hahn et al., Zeitschrift für anorganische und allgemeine Chemie, 1953; COD 1509351). The relaxed volume is 3.8% larger. In the measured cell, the relaxed fractional coordinates put every atom within 0.09 Å of its measured place."], "notes_on_the_results": {"notes": ["Relaxed AgGaSe₂: space group I-42d, 8 atoms in the primitive cell, 25.19 Å³ per atom, 5.53 g/cm³", "Neighbours: Ag has 4 Se at 2.67 Å [AgSe₄ tetrahedron, angles 105 to 118°]. Ga has 4 Se at 2.43 Å [GaSe₄ tetrahedron]. Se has 2 Ga at 2.43 Å and 2 Ag at 2.67 Å.", "Formation energy: −0.501 eV per atom, from fcc Ag (space group Fm-3m), α-Ga (space group Cmce) and trigonal Se (space group P3_121).", "Magnetism: no moments survive from a start with parallel spins.", "Band gap (r²SCAN-L): 0.64 eV, direct, at Γ."]}, "run_times": {"this_calculation": ["VASP, r²SCAN-L single point, 3 runs (8 atoms): from 3.4 min (3×3×3 k-mesh, spin-polarised, light settings) to 9.9 min (128 k-points) on 4 vCPUs (Intel Xeon), summing to 20 min.", "The learned potential PET-OMat, finite-difference Hessian to precondition DFT's relaxation (8 atoms): 11 s on 4 vCPUs (AMD EPYC).", "VASP, r²SCAN-L relaxation (8 atoms, 75 k-points, 3 steps): 9.5 min on 16 vCPUs (AMD EPYC).", "VASP, r²SCAN-L single point with band energies (8 atoms, 5×5×5 k-mesh, bands at 73 k-points): 3.0 min on 16 vCPUs (Intel Xeon).", "Together these used 4.7 vCPU-hours."]}}